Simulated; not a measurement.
{"formula": "KNaAmF6", "space_group": "P-1", "property": "effective masses", "method": {"name": "r²SCAN without spin–orbit coupling or phonons, as the bare bands' conductivity masses, averaged over each edge's carriers at 300 K", "program": "The DFT code and BoltzTraP2 26.3.1"}, "notes": ["A carrier's mass is the harmonic mean over directions.", "The distance to the next band is the least at one k-point, among the states within 0.1 eV of the edge.", "A density-of-states mass is that of one band with both spins which would hold as many carriers.", "The moments are held in their order, which a real crystal may have lost at 300 K. Another order, even of nearly the same energy, can halve or double a heavy mass.", "Values are capped at 50 mₑ. A heavier mass is only rough, and the interpolation's noise can make it far too light.", "In reality an actinide's 5f bands are much changed by spin–orbit coupling and by correlation, which are left out, so the figures for any edge that is made of them are only a rough guide.", "Coordinates of k are in the reciprocal axes of the conventional cell.", "The remaining notes are on the crystal's structure and ground state.", "Nearly all the compounds of Am from which the hull is built are copies of like elements' compounds, so a missing competing phase is likelier than usual.", "A partly filled 5f shell has several states in r²SCAN, and a calculation can end in one that is up to 0.1 eV per atom above the lowest, with another gap and another ranking of the magnetic orders. An order of the 5f electrons can distort a crystal far more here than it really does: in our tests it strained a cubic one by 3.5%. In our tests against measurement, r²SCAN bound trivalent americium too weakly, by about 0.8 eV for each Am atom, and tetravalent by 0.4. So it can make americium divalent where it really isn't.", "r²SCAN puts the filled 5f levels of americium too high and the empty ones too low, so the real gap may be much wider than r²SCAN's, as it was by 1.5 to 2 eV in our tests of three dioxides.", "r²SCAN can choose the wrong magnetic order, or give one to a crystal that really has none."], "caution": "Some of these results are doubtful; see the notes after them.", "structure": {"cell": {"a": 6.134, "b": 6.2, "c": 7.707, "alpha": 89.42, "beta": 89.68, "gamma": 60.43}, "sites": [["K", "2i", 0.1705, 0.1595, 0.3892], ["Na", "2i", 0.4935, 0.5073, 0.7817], ["Am", "2i", 0.1617, 0.1773, 0.8788], ["F", "2i", 0.0857, 0.8236, 0.8982], ["F", "2i", 0.1225, 0.7636, 0.3173], ["F", "2i", 0.1822, 0.4301, 0.0978], ["F", "2i", 0.236, 0.3783, 0.673], ["F", "2i", 0.3911, 0.8854, 0.6889], ["F", "2i", 0.4372, 0.8697, 0.087]], "relaxed_in": "r²SCAN", "starting_structure": "a guess, made by putting other elements into another crystal's structure, with its cell estimated from like compounds, by learned potentials and a fit to DFT's volumes"}, "values": {"electron_mass_mₑ": "over 50", "electron_masses_by_direction_mₑ": {"at 19° from [1−10]": 30, "at 2° from [101]": "over 50", "at 2° from [11−1]": "over 50"}, "electron_density_of_states_mass_mₑ": 16, "effective_density_of_conduction_states_at_300_K_per_cm3": 1.6e+21, "conduction_bottom_at": "zone-boundary point k = (0.5, 0.5, 0)", "distance_to_the_next_conduction_band_of_its_spin_eV": 0.01, "distance_to_the_conduction_bottom_of_the_other_spin_eV": 1.9, "hole_mass_mₑ": "over 50", "hole_masses_by_direction_mₑ": {"at 3° from a": 22, "at 20° from [01−1]": "over 50", "at 22° from the normal to the ac plane": "over 50"}, "hole_density_of_states_mass_mₑ": 17, "effective_density_of_valence_states_at_300_K_per_cm3": 1.8e+21, "valence_top_at": "zone-boundary point k = (0.5, 0.5, 0.5)", "distance_to_the_next_valence_band_of_its_spin_eV": 0.01, "distance_to_the_valence_top_of_the_other_spin_eV": 1.47}, "ground_state": {"method": "r²SCAN", "program": "dft", "energy_above_hull_meV_per_atom": 10, "magnetic_order": "ferromagnetic", "kind_of_order_is_decided_in_this_method": false}, "notes_on_the_results": {"notes": ["Electrons, whose edge lies at the zone-boundary point k = (0.5, 0.5, 0): 29.9 mₑ at 19° from [1−10], 63 at 2° from [101] and 680 at 2° from [11−1], with a harmonic mean of 59. Their density-of-states mass, that of one band with both spins which would hold as many carriers as all their valleys do, is 16.1 mₑ. At the edge's own wavevector, the next band of its spin lies 0.09 eV higher. Among the states within 0.1 eV of the edge, that vertical distance falls to about 0.01 eV. The other spin's edge lies about 1.90 eV higher.", "Holes, whose edge lies at the zone-boundary point k = (0.5, 0.5, 0.5): 22.3 mₑ at 3° from a, 190 at 20° from [01−1] and 630 at 22° from the normal to the ac plane, with a harmonic mean of 58. Their density-of-states mass, that of one band with both spins which would hold as many carriers as all their valleys do, is 17.0 mₑ. At the edge's own wavevector, the next band of its spin lies 0.15 eV lower. Among the states within 0.1 eV of the edge, that vertical distance falls to about 0.01 eV. The other spin's edge lies about 1.47 eV lower.", "The gap of these bands, 0.78 eV, is well under HSE06's, 3.21, so their edges may be other states than the real ones, or have other shapes.", "The remaining notes are on the crystal's structure and ground state.", "The crystal's relaxation began in space group P-3 with 18 atoms in the primitive cell, and didn't keep that symmetry.", "The ground state's moments on americium are the spins alone, without the orbital moments that spin–orbit coupling brings. The real moments on americium, and their order, may be quite different, or they may vanish.", "The magnetic order is undecided, since the lowest states are too close to rank with confidence."], "on_the_method": {"known_error": "We have no test on magnets or on bands as narrow as its electrons' and holes', whose masses depend strongly on the functional, and whose real carriers often hop as small polarons."}}, "run_times": {"this_property": ["r²SCAN single point with band energies, 5 runs (18 atoms, 168 k-points, spin-polarised): from 59 s to 2.8 min (both of those: bands at 320 k-points) on 16 vCPUs, summing to 9.8 min.", "BoltzTraP2, band interpolation and Boltzmann transport (18 atoms, 8 bands, 137 irreducible k-points): 5 s on 4 vCPUs (AMD EPYC).", "Together these used 2.6 vCPU-hours."]}}